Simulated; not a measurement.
{"formula": "Pd3CuAu4", "space_group": "C2/m", "property": "plasma frequency and Fermi velocity", "method": {"name": "r²SCAN", "program": "The DFT code and BoltzTraP2 26.3.1", "known_error": "In our tests on 28 metals, its plasma frequencies missed the measured ones by 13% in the median and were mostly too high, most of all in the magnets Fe and FeSn, at 1.7 and 2.6 times the measured."}, "notes": ["BoltzTraP2 interpolated the bands from 10488 irreducible k-points. The sums over the Fermi surface are at 300 K, without spin–orbit coupling. The plasma frequency is Drude's, unscreened. All electrons are taken to have one mean free path λ, which isn't calculated. Correlations that make electrons heavier are left out."], "structure": {"cell": {"a": 8.761, "b": 4.042, "c": 8.035, "beta": 117.27}, "sites": [["Pd", "2a", 0, 0, 0], ["Pd", "4i", 0.4988, 0, 0.2556], ["Cu", "2c", 0, 0, 0.5], ["Au", "4i", 0.2498, 0, 0.3777], ["Au", "4i", 0.2487, 0, 0.8709]], "relaxed_in": "r²SCAN", "starting_structure": "a calculated one from the Alexandria database"}, "values": {"plasma_frequency_eV": 6.11, "rms_fermi_velocity_1e5_m_per_s": 8.7, "resistivity_times_mean_free_path_1e-16_ohm_m2": 11.8, "lowest_plasma_frequency_eV": 5.86, "highest_plasma_frequency_eV": 6.41, "resistivity_times_mean_free_path_along_best_axis_1e-16_ohm_m2": 10.6, "resistivity_times_mean_free_path_along_worst_axis_1e-16_ohm_m2": 12.9}, "ground_state": {"method": "r²SCAN", "program": "dft", "energy_above_hull_meV_per_atom": 18, "magnetic_order": "none"}, "notes_on_the_results": {"notes": ["The plasma frequency is 6.41 eV along c, 6.04 along b and 5.86 normal to the bc plane, with a root mean square of 6.11. On their own k-mesh, these sums have 0.30 states per eV and atom at the Fermi level.", "The resistivity times λ is 10.6 × 10⁻¹⁶ Ω m² at 5° from c, 12.2 along b and 12.9 at 5° from the normal to the bc plane, with a harmonic mean of 11.8."]}, "run_times": {"this_property": ["r²SCAN single point with band energies, 22 runs (8 atoms, 400 k-points): from 13 s (bands at 457 k-points) to 32 s (bands at 932 k-points) on 16 vCPUs (AMD EPYC), summing to 7.6 min.", "BoltzTraP2, band interpolation and Boltzmann transport, 3 runs (8 atoms, 6 bands): from 15 s (163 irreducible k-points) to 16 s (1,363 irreducible k-points) on 4 vCPUs (AMD EPYC), summing to 47 s.", "BoltzTraP2, band interpolation and Boltzmann transport, 2 runs (8 atoms, 6 bands): 49 s (3,727 irreducible k-points) and 4.5 min (10,488 irreducible k-points) on 32 vCPUs.", "Together these used 4.9 vCPU-hours."]}}